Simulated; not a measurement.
{"formula": "Mg2IrSi2", "space_group": "C2/m", "property": "Bader charges", "method": {"name": "r²SCAN, with Bader's analysis of the density", "program": "our DFT code", "known_error": "In our tests on over 100 crystals, our DFT code's and VASP's mean charges of an element differed by 0.01 e in the median, and by about 0.3 e at most, in perchlorates, where our DFT code's match a calculation with all the electrons."}, "notes": ["Sites are numbered by element in the order of the structure's list, and are given only where an element's atoms differ by 0.05 e or more.", "A Bader charge is not an oxidation state: in a salt it's usually smaller, and in an alloy it also counts how the atoms share the space.", "Our own script averages the atoms' charges, and gives any maximum of the density on a bond between two like atoms of a non-metal or metalloid to those atoms.", "Electrons between the atoms, as in an electride, count as an atom's unless the density has a maximum there.", "The values leave out spin–orbit coupling."], "caution": "The crystal's structure or ground state is in some doubt; see the notes after the results.", "structure": {"cell": {"a": 9.833, "b": 4.065, "c": 9.492, "beta": 117.89}, "sites": [["Mg", "4i", 0.006, 0, 0.1813], ["Mg", "4i", 0.1929, 0, 0.6087], ["Ir", "4i", 0.2734, 0, 0.1372], ["Si", "4i", 0.3639, 0, 0.9428], ["Si", "4i", 0.4889, 0, 0.618]], "relaxed_in": "r²SCAN", "starting_structure": "a calculated one from the Open Quantum Materials Database"}, "values": {"mean_charges_e": {"Mg": 1.61, "Ir": -2.52, "Si": -0.35}, "charges_of_unlike_sites_e": {"Si1": 0.55, "Si2": -1.26}, "mean_basin_volumes_Å3": {"Mg": 6.2, "Ir": 28.9, "Si": 21.3}}, "ground_state": {"method": "r²SCAN", "program": "our DFT code", "energy_above_hull_meV_per_atom": 22, "magnetic_order": "none"}, "notes_on_the_results": {"notes": ["The remaining notes are on the crystal's structure and ground state.", "Another structure of this formula, one from OQMD in space group P4/mbm, lies 13 meV per atom below the crystal."]}, "run_times": {"this_property": ["Our DFT code, r²SCAN single point with Bader charges (10 atoms, 540 k-points): 11 s on 16 vCPUs (Intel Xeon)."]}}